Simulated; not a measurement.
{"formula": "Ca2SeS", "space_group": "P4/nmm", "property": "spin–orbit splittings at the band edges", "method": {"name": "r²SCAN with spin–orbit coupling", "program": "dft", "known_error": "In our tests on 11 semiconductors with no atom heavier than tellurium, r²SCAN's split-off energies were typically 5% under the measured ones (in Carrier and Wei, arXiv:cond-mat/0403409), while its gaps are usually too narrow, and its spin splittings have had only one test against measurement (Sakano et al., arXiv:1205.3005)."}, "notes": ["The bands, and so the gap, were made self-consistent with spin–orbit coupling, with no atom moved.", "The crystal has an inversion, which with time reversal keeps every level twofold, so no band's spins are split.", "The remaining notes are on the crystal's structure and ground state.", "The gap in r²SCAN is typically 20 to 30% too narrow, by our tests."], "values": {"r²SCAN_gap_without_the_coupling_eV": 2.58, "r²SCAN_gap_with_the_coupling_eV": 2.46, "valence_top_at": "Γ", "conduction_bottom_at": "Γ", "valence_split_off_energy_eV": 0.3, "valence_spin_splitting_meV": 0, "valence_spin_splitting_coefficient_α_eV_Å": 0, "conduction_spin_splitting_meV": 0, "conduction_spin_splitting_coefficient_α_eV_Å": 0}, "structure": {"origin_choice": 2, "cell": {"a": 4.117, "c": 11.626}, "sites": [["Ca", "2c", 0.25, 0.25, 0.1198], ["Ca", "2c", 0.25, 0.25, 0.6309], ["Se", "2c", 0.25, 0.25, 0.3731], ["S", "2c", 0.25, 0.25, 0.8774]], "relaxed_in": "r²SCAN", "starting_structure": "a calculated one from the Open Quantum Materials Database"}, "ground_state": {"method": "r²SCAN", "program": "dft", "energy_above_hull_meV_per_atom": 11, "magnetic_order": "none"}, "notes_on_the_results": {"notes": ["Without the coupling, the valence edge at Γ has three levels within 74 meV. With it, the second pair of levels there lies 67 meV lower than the first, and the third 341 meV lower. That fits one threefold level which the crystal field has split, with a split-off energy of 301 meV, though the levels' orbitals weren't examined.", "Without the coupling, the conduction edge isn't a threefold level that lies clear of the other bands, so it gets no split-off energy."]}, "run_times": {"this_property": ["r²SCAN+SOC single point with band energies (8 atoms, 50 k-points, with a search for the band edges over many further k-points): 11 s on 16 vCPUs (AMD EPYC)."]}}